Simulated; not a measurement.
{"formula": "Co5Ni2Pt", "space_group": "Pmmn", "property": "Bader charges", "method": {"name": "r²SCAN, with Bader's analysis of the density", "program": "our DFT code", "known_error": "In our tests on over 100 crystals, our DFT code's and VASP's mean charges of an element differed by 0.01 e in the median, and by about 0.3 e at most, in perchlorates, where our DFT code's match a calculation with all the electrons."}, "notes": ["Sites are numbered by element in the order of the structure's list, and are given only where an element's atoms differ by 0.05 e or more.", "A Bader charge is not an oxidation state: in a salt it's usually smaller, and in an alloy it also counts how the atoms share the space.", "Our own script averages the atoms' charges, and gives any maximum of the density on a bond between two like atoms of a non-metal or metalloid to those atoms.", "Electrons between the atoms, as in an electride, count as an atom's unless the density has a maximum there.", "The values leave out spin–orbit coupling.", "The remaining notes are on the crystal's structure and ground state.", "r²SCAN puts the magnetic metals Cr, Fe and Co too low in energy beside many of their compounds, so one that has been made can seem unstable, most of all where that element is among its competing phases.", "r²SCAN can give a metal moments that are too large, or that the real one lacks, and can choose the wrong order."], "values": {"mean_charges_e": {"Co": 0.18, "Ni": -0.04, "Pt": -0.81}, "charges_of_unlike_sites_e": {"Co1": 0.22, "Co2": 0.14, "Co3": 0.19}, "mean_basin_volumes_Å3": {"Co": 10.5, "Ni": 10.6, "Pt": 16.6}}, "structure": {"origin_choice": 2, "cell": {"a": 4.057, "b": 10.174, "c": 4.381}, "sites": [["Co", "2a", 0.25, 0.25, 0.1872], ["Co", "4e", 0.25, 0.005, 0.168], ["Co", "4e", 0.25, 0.618, 0.6646], ["Ni", "4e", 0.25, 0.1218, 0.6684], ["Pt", "2b", 0.25, 0.75, 0.1651]], "relaxed_in": "r²SCAN", "starting_structure": "a calculated one from the Alexandria database"}, "ground_state": {"method": "r²SCAN", "program": "our DFT code", "energy_above_hull_meV_per_atom": 32, "magnetic_order": "ferromagnetic"}, "run_times": {"this_property": ["Our DFT code, r²SCAN single point with Bader charges (16 atoms, 504 k-points, spin-polarised): 64 s on 16 vCPUs (AMD EPYC)."]}}